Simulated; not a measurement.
{"formula": "RbPu3I8", "space_group": "R-3m", "property": "relaxed structure and formation energy", "method": {"name": "r²SCAN+rVV10", "program": "dft", "known_error": "On compounds of Pa to Cm in our tests, with or without rVV10, it missed over 50 measured formation enthalpies by 0.07 to 0.08 eV per atom and 147 volumes by 2.2% on average."}, "notes": ["The values with spin–orbit coupling rest on a further run, with no atom moved and the spins started along c. All the others leave it out. With Pa to Cm we haven't tested the coupling's effect on the formation energy against measurement, and it can differ much between functionals and between programs.", "The hull is built from a list of measured and predicted phases of these elements, in the same method. Most of those were relaxed by a learned potential and then loosely by DFT, which in a few left the potential's cell as it was.", "In our tests the cohesive energies of Th to Cm missed by up to 1 eV per atom.", "The density takes Pu's mass number as 244.", "The states at the Fermi level are averaged over about 0.1 eV.", "A label such as I1 counts that element's sites, in the structure's order.", "The formation energy is relative to bcc Rb, distorted δ-Pu (not its usual form, antiferromagnetic in r²SCAN+rVV10, unlike the real metal) and solid I₂.", "Our list of phases has no other structure of this formula, so none was compared.", "A partly filled 5f shell has several states in r²SCAN, and a calculation can end in one that is up to 0.1 eV per atom above the lowest, with another gap and another ranking of the magnetic orders. In our tests, r²SCAN's volumes for metals with moments on plutonium ran from 6% too small to 10% too large. In our tests, r²SCAN put plutonium's dihalides, Pu₂Cl₅ and Pu₂Br₅ 50 to 150 meV per atom below mixtures of the metal and the trihalide. That is doubtful, since a study of the phase diagram of Pu and PuCl₃ found no lower chloride (Los Alamos report LADC-5728).", "The moments on plutonium are the spins alone, without the orbital moment, which opposes the spin and is usually as large or larger. The real moments on plutonium, and their order, may be quite different, and in many such metals they vanish. With five 5f electrons plutonium's real moment is about 1 μB at most, and with six it is zero, so a larger spin here doesn't mean a larger real moment.", "Plutonium has no stable isotope, so this crystal is radioactive.", "Without a U, r²SCAN+rVV10 can turn an insulating oxide or halide with moments into a metal.", "r²SCAN+rVV10 can give a metal moments that are too large, or that the real one lacks, and can choose the wrong order."], "caution": "Some of these results are doubtful; see the notes after them.", "structure": {"cell": {"a": 9.541, "c": 20.666}, "sites": [["Rb", "3a", 0, 0, 0], ["Pu", "9e", 0.5, 0, 0], ["I", "6c", 0, 0, 0.2479], ["I", "18h", 0.1524, 0.8476, 0.581]], "relaxed_in": "r²SCAN+rVV10", "before_relaxation": {"source": "a calculated one from the Alexandria database", "space_group": "R-3m", "cell": {"a": 9.536, "c": 22.599}, "sites": [["Rb", "3a", 0, 0, 0], ["Pu", "9e", 0.5, 0, 0], ["I", "6c", 0, 0, 0.256], ["I", "18h", 0.1496, 0.8504, 0.5868]]}}, "values": {"formation_energy_eV_per_atom": -1.443, "energy_above_hull_meV_per_atom": 43, "cohesive_energy_eV_per_atom": 3.41, "band_gap_eV": 0.0, "states_at_fermi_level_per_eV_per_atom": 1.15, "unenhanced_sommerfeld_coefficient_mJ_per_K2_per_mol_of_atoms": 2.71, "density_g_per_cm3": 5.6, "volume_Å3_per_atom": 45.26, "magnetic_order": "ferromagnetic", "kind_of_order_is_decided_in_this_method": false, "net_moment_μB_per_formula_unit": 17.0, "formation_energy_with_spin_orbit_eV_per_atom": -1.368, "band_gap_with_spin_orbit_eV": 0.0, "states_at_fermi_level_with_spin_orbit_per_eV_per_atom": 0.98, "dimensions_of_bonding": 2, "is_polar": false, "nearest_neighbours_Å": {"Pu–I": 3.18, "Rb–I": 3.47}, "neighbours": {"Rb": "6 I at 3.47 Å [RbI₆ octahedron, angles 84 to 96°]", "Pu": "6 I (4 at 3.18 and 2 at 3.27 Å) [PuI₆ octahedron, angles 85 to 95°]", "I1": "3 Pu at 3.27 Å", "I2": "2 Pu at 3.18 Å and 1 Rb at 3.47 Å"}, "lowest_mixture_of_other_formulas": [{"formula": "PuI2", "space_group": "I4/mmm", "share_of_atoms": 0.375, "formation_energy_eV_per_atom": -1.401, "structure_is_by_analogy": true}, {"formula": "Rb2PuI5", "space_group": "Pnma", "share_of_atoms": 0.333, "formation_energy_eV_per_atom": -1.611, "structure_is_by_analogy": true}, {"formula": "Pu2I5", "space_group": "P2_1/m", "share_of_atoms": 0.292, "formation_energy_eV_per_atom": -1.451, "structure_is_by_analogy": true}], "energy_above_that_mixture_meV_per_atom": 43}, "notes_on_the_results": {"notes": ["DFT reaches this structure both by itself and after a learned potential has taken the relaxation's first steps. No distortion of lower symmetry was looked for, except any that an order of spins or orbitals brings, so the crystal may be unstable against one.", "Through its 6 I, Pu shares edges with 4 Pu. That count leaves out Rb.", "The strongest bonds, judged by their lengths, form layers, and the shortest contact between those is I–I at 4.19 Å.", "The magnetic order is undecided, since the lowest states are too close to rank with confidence.", "Its Fermi level lies less than 0.1 eV below a gap of about 0.4 eV, with 1 hole between them for every 12 atoms. DFT can miss strong correlation in the 5f bands of plutonium, so the real states at the Fermi level may be quite different.", "Spin–orbit coupling's change in the states at the Fermi level is so large that it may come from a sharp peak in the density of states, and is then unreliable."]}, "run_times": {"relaxation_and_ground_state": ["The learned potential PET-OMat, first guess at the structure, which DFT may not use (12 atoms): 11 s on 4 vCPUs (AMD EPYC).", "r²SCAN+rVV10 single point, 2 runs (12 atoms, 16 k-points, spin-polarised): 78 s to 1.7 min each on 4 vCPUs (AMD EPYC).", "r²SCAN+rVV10 single point, 8 runs (spin-polarised, light settings): from 44 s (12 atoms, 4×4×4 k-mesh) to 4.6 min (24 atoms, 32 k-points) on 16 vCPUs (Intel Xeon), summing to 17 min.", "r²SCAN+rVV10 relaxation, 8 runs (spin-polarised): from 76 s (12 atoms, 3×3×3 k-mesh, 2 steps) to 20 min (12 atoms, 6×6×6 k-mesh, 4 steps) on 16 vCPUs (Intel Xeon), summing to 73 min.", "r²SCAN+rVV10 single point with band energies, 2 runs (12 atoms, 6×6×6 k-mesh, spin-polarised): 3.1 min (bands at 9 k-points) and 3.2 min (bands at 69 k-points) on 16 vCPUs (Intel Xeon).", "r²SCAN+rVV10 single point with density of states (12 atoms, 50 k-points, 400-point k-mesh for the density of states, spin-polarised): 2.3 min on 16 vCPUs (Intel Xeon).", "r²SCAN+rVV10+SOC single point with density of states (12 atoms, 50 k-points, 400-point k-mesh for the density of states): 12 min on 16 vCPUs (Intel Xeon).", "Together these used 30 vCPU-hours."]}}